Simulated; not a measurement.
{"formula": "Zn2GeSiP4", "space_group": "I-4", "property": "vacancy", "of": {"defect": "Zn vacancy", "site": ["Zn", "2a", 0, 0, 0], "charge": 0}, "method": {"name": "r²SCAN supercell, relaxed in a fixed cell", "program": "dft", "known_error": "In 25 pure metals the vacancy's energy was 0.3 eV from the measured one on average and up to 1.1 eV off, and five vacancies other than O's in compounds with a gap were 0.2 to 1.1 eV too low; no alloy or metallic compound was checked, and of magnetic compounds only two oxides, whose O vacancies were 0.3 and 0.9 eV too high."}, "notes": ["It is in a supercell of 64 atoms that repeats every 10.8 Å.", "In the compound the chemical potential of Zn is at most its element's, and wherever it is lower, the vacancy costs less by as much.", "This functional tends to spread holes that may really be localised, with a distortion and a deep level, and no starting structure was made to localise a single one.", "Only the neutral defect was calculated, though in a crystal with a gap a charged one may cost less.", "An element's sites are numbered in the order in which the structure lists them.", "The remaining notes are on the crystal's structure and ground state.", "The gap in r²SCAN is typically 20 to 30% too narrow, by our tests."], "caution": "Some of these results are doubtful; see the notes after them.", "values": {"formation_energy_with_its_atom_put_in_its_element_eV": 3.42, "the_same_with_no_atom_moved_eV": 3.71, "element_as": "hcp Zn (space group P6_3/mmc)", "change_of_net_moment_muB": 0.0}, "structure": {"cell": {"a": 5.413, "c": 10.595}, "sites": [["Zn", "2a", 0, 0, 0], ["Zn", "2c", 0, 0.5, 0.25], ["Ge", "2b", 0, 0, 0.5], ["Si", "2d", 0, 0.5, 0.75], ["P", "8g", 0.2395, 0.2563, 0.6277]], "relaxed_in": "r²SCAN", "starting_structure": "a calculated one from the Open Quantum Materials Database"}, "ground_state": {"method": "r²SCAN", "program": "dft", "energy_above_hull_meV_per_atom": 0, "magnetic_order": "none"}, "notes_on_the_results": {"notes": ["Of the sites that DFT relaxed, the cheapest is Zn1.", "Relaxing moves the nearest atoms: 4 P by 0.16 Å inwards.", "The crystal's gap in r²SCAN is 1.39 eV, and the vacancy leaves 2.0 holes in the valence band or near it. Electrons or holes crowd the band of so small a cell, and an estimate of that, 0.14 eV, has been taken off the energy. Even so, the vacancy's energy can lie 0.5 eV from a lone one's.", "A learned potential (PET-OMat) gave DFT its first guesses, and found no other low minimum by pushing the atoms around this vacancy. Four further starting structures for DFT had a new bond between two of the vacancy's anions. Those gave no clearly lower form. Also relaxed: Zn2, 0.03 eV higher (its largest move is P's 0.15 Å)."]}, "run_times": {"this_property": ["The learned potential PET-OMat, relaxations of a supercell with a vacancy (63 atoms, 2 defect positions): 35 s on 16 vCPUs (AMD EPYC).", "r²SCAN relaxation in a fixed cell, 10 runs (9 k-points): from 18 s (63 atoms, 4 steps) to 50 s (63 atoms, spin-polarised, 4 steps) on 16 vCPUs (AMD EPYC), summing to 5.7 min.", "r²SCAN single point, 15 runs (63 atoms): from 15 s (16 k-points) to 54 s (9 k-points, spin-polarised) on 16 vCPUs (AMD EPYC), summing to 8.7 min.", "r²SCAN single point, 3 runs: from 4 s (8 atoms, 128 k-points) to 60 s (63 atoms, 9 k-points) on 4 vCPUs, summing to 73 s.", "Together these used 4.1 vCPU-hours.", "Its runs, timed or not, include those on the perfect crystal, but not any shared ones behind its element's energy."]}}